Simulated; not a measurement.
{"formula": "C18H24N10O12Zn", "space_group": "P-1", "property": "refractive index and optical absorption", "method": {"name": "r²SCAN+rVV10 by independent particles, moved to HSE06's gap, without excitons, local fields, phonons or spin–orbit coupling", "program": "dft", "known_error": "In our tests on three crystals of molecules or rare-gas atoms the refractive index was 6 to 9% too high, partly because their relaxed cells are denser than the measured ones."}, "notes": ["Local fields, which are strong in a molecule or a molecular ion, would lower the index most along its bonds, and can halve the birefringence, though they hardly changed a carbonate's.", "The onsets rest on HSE06's gap, which is too narrow in such crystals, and leave out excitons, which lower a real edge and so take back much of that error, or reverse it. In our two tests, that gap lay 0.3 and 0.4 eV above the measured edge of absorption.", "Coordinates of k are in the reciprocal axes of the conventional cell.", "The remaining notes are on the crystal's structure and ground state.", "In a crystal of molecules, the gap in r²SCAN+rVV10 was typically 35 to 45% narrower than by G₀W₀ in our tests."], "structure": {"cell": {"a": 7.232, "b": 6.972, "c": 12.713, "alpha": 85.78, "beta": 83.56, "gamma": 65.4}, "sites": [["Zn", "1a", 0, 0, 0], ["C", "2i", 0.1764, 0.8522, 0.325], ["C", "2i", 0.1852, 0.9092, 0.2093], ["C", "2i", 0.26, 0.3888, 0.1738], ["C", "2i", 0.3144, 0.3031, 0.3657], ["C", "2i", 0.2994, 0.691, 0.6651], ["C", "2i", 0.3894, 0.3444, 0.2648], ["C", "2i", 0.3782, 0.7327, 0.5653], ["C", "2i", 0.4295, 0.2637, 0.451], ["C", "2i", 0.4171, 0.6531, 0.7497], ["O", "2i", 0.0323, 0.934, 0.1626], ["O", "2i", 0.0783, 0.407, 0.1942], ["O", "2i", 0.0443, 0.6964, 0.9793], ["O", "2i", 0.3163, 0.9364, 0.9666], ["O", "2i", 0.3405, 0.4066, 0.0825], ["O", "2i", 0.345, 0.9251, 0.1708], ["N", "2i", 0.0219, 0.8227, 0.3839], ["N", "2i", 0.0775, 0.7736, 0.4801], ["N", "2i", 0.262, 0.2073, 0.7815], ["N", "2i", 0.2626, 0.7744, 0.4768], ["N", "2i", 0.3293, 0.8219, 0.382], ["H", "2i", 0.0025, 0.6515, 0.9176], ["H", "2i", 0.1566, 0.5755, 0.0105], ["H", "2i", 0.1463, 0.3563, 0.7928], ["H", "2i", 0.1641, 0.303, 0.3776], ["H", "2i", 0.1495, 0.6891, 0.6771], ["H", "2i", 0.2181, 0.1394, 0.7263], ["H", "2i", 0.2738, 0.1195, 0.8516], ["H", "2i", 0.3441, 0.9537, 0.0393], ["H", "2i", 0.3715, 0.2312, 0.5293], ["H", "2i", 0.3581, 0.6207, 0.8279], ["H", "2i", 0.4033, 0.2064, 0.7601], ["H", "2i", 0.4249, 0.7972, 0.9472]], "relaxed_in": "r²SCAN+rVV10", "starting_structure": "a measured one from the Crystallography Open Database"}, "values": {"refractive_index_at_long_wavelengths": 1.76, "electronic_permittivity": 3.1, "refractive_index_at_589_nm": 1.81, "refractive_index_at_589_nm_by_polarisation": {"at 24° from b": 1.51, "at 40° from a": 1.85, "at 36° from c": 2.04}, "birefringence_at_long_wavelengths": 0.459, "birefringence_at_589_nm": 0.536, "abbe_number": 20, "onset_of_direct_absorption_at_1_per_μm_eV": 4.01, "onset_above_band_gap_eV": 0.11, "onset_of_direct_absorption_at_10_per_μm_eV": 4.27, "direct_absorption_at_589_nm_per_μm": 0, "efficiency_of_an_ideal_solar_cell_0.5_μm_thick_by_direct_absorption_percent": 0.0}, "ground_state": {"method": "r²SCAN+rVV10", "program": "dft", "energy_above_hull_meV_per_atom": 182, "magnetic_order": "none"}, "notes_on_the_results": {"notes": ["Every transition is moved up by 0.90 eV, which makes the least direct gap 3.97 eV, as in HSE06. The band gap in HSE06 is 3.91 eV, and without phonons nothing is absorbed between the two.", "The transition across r²SCAN+rVV10's least direct gap, at a point near k = (0.09, −0.21, 0.35), is forbidden or nearly so: its Kane energy 2|p|²/m is under 0.01 eV. The first transition at that point whose mean Kane energy is 1 eV or more lies 0.57 eV higher.", "Some polarisation reaches 1 per μm at 3.98 eV, and at 4.45 eV all of them do, a spread of 0.47 eV. The first polarisation lies at 32° from c and the last at 29° from b, 86° apart.", "Up to 11 eV, the mean ε₂, smoothed by 0.1 eV, has peaks of 5.3 at 4.6 eV, 2.8 at 6.4 eV, 1.6 at 8.6 eV and 1.4 at 10.0 eV."]}, "run_times": {"this_property": ["HSE06 single point with band energies (65 atoms, 12 k-points, bands at 7 k-points): 53 s on 16 vCPUs (Intel Xeon).", "r²SCAN+rVV10 single point with independent-particle optics (65 atoms, 32 k-points, 262 bands, k·p interpolation between the k-points): 71 s on 16 vCPUs (Intel Xeon).", "r²SCAN+rVV10 single point with independent-particle optics (65 atoms, 32 k-points, 1 k-point for the optics, 89 empty bands): 55 s on 16 vCPUs (Intel Xeon).", "Together these used 48 vCPU-minutes."]}}